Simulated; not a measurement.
{"formula": "K3NaP2O6F2", "space_group": "P-3m1", "property": "relaxed structure and formation energy", "method": {"name": "r²SCAN", "program": "dft", "known_error": "On oxides and halides in our tests, it missed measured formation enthalpies by 0.07 eV per atom and volumes by 1% on average. Its competing phases and elements may have used any of our builds. Put on one zero, their energies agreed within 0.13 meV per atom in nine of ten, but about one magnetic run in fifty ended in another state."}, "notes": ["A learned potential took the relaxation's first steps, and DFT finished it. No distortion of lower symmetry was looked for, except any that an order of spins or orbitals brings, so the crystal may be unstable against one.", "The hull is built from a list of measured and predicted phases of these elements, in the same method. Most of those were relaxed by a learned potential and then loosely by DFT, which in a few left the potential's cell as it was.", "A label such as K1 counts that element's sites, in the structure's order.", "Our list of phases has no other structure of this formula, so none was compared.", "The gap in r²SCAN is typically 20 to 30% too narrow, by our tests."], "structure": {"cell": {"a": 5.73, "c": 7.351}, "sites": [["K", "1a", 0, 0, 0], ["K", "2d", "1/3", "2/3", 0.3317], ["Na", "1b", 0, 0, 0.5], ["P", "2d", "1/3", "2/3", 0.7554], ["O", "6i", 0.1857, 0.8143, 0.7062], ["F", "2d", "1/3", "2/3", 0.9771]], "relaxed_in": "r²SCAN", "before_relaxation": {"source": "a measured one from the Crystallography Open Database", "space_group": "P-3m1", "cell": {"a": 5.761, "c": 7.374}, "sites": [["K", "1a", 0, 0, 0], ["K", "2d", "1/3", "2/3", 0.3263], ["Na", "1b", 0, 0, 0.5], ["P", "2d", "1/3", "2/3", 0.7548], ["O", "6i", 0.1876, 0.8124, 0.7077], ["F", "2d", "1/3", "2/3", 0.9758]]}}, "values": {"formation_energy_eV_per_atom": -2.61, "energy_above_hull_meV_per_atom": 0, "cohesive_energy_eV_per_atom": 4.7, "band_gap_eV": 5.44, "gap_is_direct": true, "least_direct_gap_eV": 5.44, "density_g_per_cm3": 2.67, "volume_Å3_per_atom": 14.93, "magnetic_order": "none", "dimensions_of_bonding": 3, "is_polar": false, "nearest_neighbours_Å": {"P–O": 1.51, "P–F": 1.63, "Na–O": 2.39, "K–F": 2.61, "K–O": 2.84}, "neighbours": {"K1": "6 O at 2.84 Å and 6 F at 3.31 Å", "K2": "1 F at 2.61 Å, 9 O (6 at 2.88 and 3 at 3.12 Å) and 1 P at 3.11 Å [3 more P at 3.37 Å]", "Na": "6 O at 2.39 Å [NaO₆ octahedron, angles 84 to 96°]", "P": "3 O at 1.51 Å, 1 F at 1.63 Å and 1 K at 3.11 Å", "O": "1 P at 1.51 Å, 1 Na at 2.39 Å and 4 K (1 at 2.84, 2 at 2.88 and 1 at 3.12 Å)", "F": "1 P at 1.63 Å and 4 K (1 at 2.61 and 3 at 3.31 Å)"}, "shortest_distances_of_other_pairs_Å": {"K–Na": 3.53}, "lowest_mixture_of_other_formulas": [{"formula": "K2PO3F", "space_group": "Pnma", "share_of_atoms": 0.5, "formation_energy_eV_per_atom": -2.611, "structure_is_from": "the Materials Project"}, {"formula": "KPO3", "space_group": "P2_1/c", "share_of_atoms": 0.357, "formation_energy_eV_per_atom": -2.45, "structure_is_from": "the Materials Project"}, {"formula": "NaF", "space_group": "Fm-3m", "share_of_atoms": 0.143, "formation_energy_eV_per_atom": -2.951, "structure_is_from": "the Materials Project"}], "energy_above_that_mixture_meV_per_atom": -8}, "measured": ["Measured at an unlisted temperature: a = 5.761 Å and c = 7.374 Å (Durand et al., Acta Crystallographica B 31, 1533, 1975; COD 2106675). The relaxed volume is 1.4% smaller. In the measured cell, the relaxed fractional coordinates put every atom within 0.04 Å of its measured place.", "Measured: volume 15.14 Å³/atom (diffraction)."], "notes_on_the_results": {"notes": ["Through its 6 O, Na shares corners with 6 P. Through its 3 O and 1 F, P shares corners with 3 Na. That count leaves out K.", "The formation energy is relative to bcc K, bcc Na, black P (measured enthalpies usually start from red P or else from white P, which lies higher), O₂ molecules and F₂ molecules.", "The relaxed crystal is itself among the listed phases, one from the Materials Project, and the Materials Project or the COD lists a sample in its space group.", "No moments survive from a start with parallel spins.", "The band gap is direct, at Γ."]}, "run_times": {"relaxation_and_ground_state": ["r²SCAN single point, 2 runs (14 atoms): 6 s (48 k-points, spin-polarised) and 16 s (240 k-points) on 4 vCPUs (AMD EPYC).", "r²SCAN relaxation (14 atoms, 48 k-points, 5 steps): 13 s on 4 vCPUs (AMD EPYC).", "r²SCAN single point with band energies, 2 runs (14 atoms, 48 k-points): 10 s (bands at 7 k-points) and 14 s (bands at 38 k-points) on 4 vCPUs (AMD EPYC).", "Together these used 3.9 vCPU-minutes."]}}